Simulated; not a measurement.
{"formula": "HfTiCu2", "space_group": "Pmmn", "property": "relaxed structure and formation energy", "method": {"name": "r²SCAN", "program": "dft", "known_error": "On alloys and other crystals with few anions or none in our tests, it missed measured formation enthalpies by 0.05 eV per atom and volumes by 1.5% on average. Its competing phases and elements may have used any of our builds. Put on one zero, their energies agreed within 0.13 meV per atom in nine of ten, but about one magnetic run in fifty ended in another state."}, "notes": ["A learned potential took the relaxation's first steps, and DFT finished it. No distortion of lower symmetry was looked for, except any that an order of spins or orbitals brings, so the crystal may be unstable against one.", "The values with spin–orbit coupling rest on a further run, with no atom moved and the spins started along c. All the others leave it out.", "The hull is built from a list of measured and predicted phases of these elements, in the same method. Most of those were relaxed by a learned potential and then loosely by DFT, which in a few left the potential's cell as it was.", "In our tests the cohesive energies of 22 transition metals missed by 0.4 eV per atom on average, and a compound carries its elements' errors in proportion.", "The states at the Fermi level are averaged over about 0.1 eV.", "The formation energy is relative to hcp Hf, ω-Ti (lower in r²SCAN than its usual form) and fcc Cu.", "Our list of phases has no other structure of this formula, so none was compared.", "r²SCAN can give a metal moments that are too large, or that the real one lacks, and can choose the wrong order."], "structure": {"origin_choice": 2, "cell": {"a": 4.413, "b": 6.008, "c": 4.681}, "sites": [["Hf", "2a", 0.25, 0.25, 0.2099], ["Ti", "2b", 0.25, 0.75, 0.2247], ["Cu", "4e", 0.25, 0.0044, 0.6859]], "relaxed_in": "r²SCAN", "before_relaxation": {"source": "a calculated one from the Alexandria database", "space_group": "Pmmn", "origin_choice": 2, "cell": {"a": 4.422, "b": 6.108, "c": 4.683}, "sites": [["Hf", "2a", 0.25, 0.25, 0.2089], ["Ti", "2b", 0.25, 0.75, 0.2286], ["Cu", "4e", 0.25, 0.0053, 0.6884]]}}, "values": {"formation_energy_eV_per_atom": -0.108, "energy_above_hull_meV_per_atom": 55, "cohesive_energy_eV_per_atom": 4.82, "band_gap_eV": 0.0, "states_at_fermi_level_per_eV_per_atom": 0.54, "unenhanced_sommerfeld_coefficient_mJ_per_K2_per_mol_of_atoms": 1.27, "density_g_per_cm3": 9.46, "volume_Å3_per_atom": 15.52, "magnetic_order": "ferromagnetic", "kind_of_order_is_decided_in_this_method": true, "net_moment_μB_per_formula_unit": 1.46, "formation_energy_with_spin_orbit_eV_per_atom": -0.11, "band_gap_with_spin_orbit_eV": 0.0, "states_at_fermi_level_with_spin_orbit_per_eV_per_atom": 0.52, "dimensions_of_bonding": 3, "is_polar": false, "nearest_neighbours_Å": {"Ti–Cu": 2.65, "Hf–Cu": 2.67}, "neighbours": {"Hf": "8 Cu (2 at 2.67, 4 at 2.73 and 2 at 2.86 Å) and 6 Ti (2 at 3.00, 2 at 3.01 and 2 at 3.45 Å)", "Ti": "8 Cu (2 at 2.65, 4 at 2.69 and 2 at 2.95 Å) and 6 Hf (2 at 3.00, 2 at 3.01 and 2 at 3.45 Å)", "Cu": "4 Ti (1 at 2.65, 2 at 2.69 and 1 at 2.95 Å), 4 Hf (1 at 2.67, 2 at 2.73 and 1 at 2.86 Å) and 4 Cu (2 at 2.81, 1 at 2.95 and 1 at 3.06 Å) [anticuboctahedron]"}, "lowest_mixture_of_other_formulas": [{"formula": "Hf7Cu10", "space_group": "Cmce", "share_of_atoms": 0.607, "formation_energy_eV_per_atom": -0.19, "structure_is_from": "the Materials Project"}, {"formula": "Ti2Cu", "space_group": "I4/mmm", "share_of_atoms": 0.321, "formation_energy_eV_per_atom": -0.117, "structure_is_from": "the Materials Project"}, {"formula": "TiCu", "space_group": "P4/nmm", "share_of_atoms": 0.071, "formation_energy_eV_per_atom": -0.143, "structure_is_from": "the Materials Project"}], "energy_above_that_mixture_meV_per_atom": 55}, "run_times": {"relaxation_and_ground_state": ["The learned potential PET-MAD, first guess at the structure, which DFT may not use (8 atoms): 8 s on 4 vCPUs (AMD EPYC).", "r²SCAN single point, 6 runs (8 atoms): from 19 s (72 k-points, spin-polarised) to 48 s (240 k-points, spin-polarised, light settings) on 4 vCPUs (Intel Xeon), summing to 3.2 min.", "r²SCAN single point, 12 runs (spin-polarised): from 8 s (16 atoms, 120 k-points, light settings) to 84 s (16 atoms, 336 k-points) on 16 vCPUs, summing to 5.7 min.", "r²SCAN relaxation, 5 runs (spin-polarised): from 12 s (8 atoms, 288 k-points, 6 steps) to 52 s (16 atoms, 336 k-points, 6 steps) on 16 vCPUs, summing to 2.6 min.", "r²SCAN single point with band energies (8 atoms, 672 k-points, bands at 280 k-points, spin-polarised): 12 s on 16 vCPUs (AMD EPYC).", "r²SCAN single point with density of states (8 atoms, 180 k-points, 1,440-point k-mesh for the density of states, spin-polarised): 13 s on 16 vCPUs (AMD EPYC).", "r²SCAN+SOC single point with density of states (8 atoms, 180 k-points, 1,440-point k-mesh for the density of states): 36 s on 16 vCPUs (AMD EPYC).", "Together these used 2.7 vCPU-hours."]}}